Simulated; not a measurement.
{"formula": "Ba5Fe4S11", "space_group": "Pmn2_1", "property": "Bader charges", "method": {"name": "r²SCAN+rVV10, with Bader's analysis of the density", "program": "our DFT code", "known_error": "In our tests on over 100 crystals, our DFT code's and VASP's mean charges of an element differed by 0.01 e in the median, and by about 0.3 e at most, in perchlorates, where our DFT code's match a calculation with all the electrons."}, "notes": ["Sites are numbered by element in the order of the structure's list, and are given only where an element's atoms differ by 0.05 e or more.", "A range is over the atoms of one site, which the magnetic order or its distortion makes unlike.", "A Bader charge is not an oxidation state: in a salt it's usually smaller, and in an alloy it also counts how the atoms share the space.", "Our own script averages the atoms' charges, and gives any maximum of the density on a bond between two like atoms of a non-metal or metalloid to those atoms.", "The remaining notes are on the crystal's structure and ground state.", "Without a U, the gap in r²SCAN+rVV10 of a compound with moments on an open d shell can be several times too narrow.", "r²SCAN+rVV10 can choose the wrong magnetic order, or give one to a crystal that really has none."], "caution": "The crystal's structure or ground state is in some doubt; see the notes after the results.", "values": {"mean_charges_e": {"Ba": 1.51, "Fe": 1.16, "S": -1.11}, "charges_of_unlike_sites_e": {"S1": -1.09, "S2": -1.0, "S3": -1.01, "S4": -1.14, "S5": {"from": -1.09, "to": -1.02}, "S6": -1.2, "S7": -1.16}, "mean_basin_volumes_Å3": {"Ba": 26.6, "Fe": 11.6, "S": 30.4}}, "structure": {"cell": {"a": 16.023, "b": 7.24, "c": 8.852}, "sites": [["Ba", "2a", 0, 0.0283, 0], ["Ba", "4b", 0.1729, 0.5253, 0.241], ["Ba", "4b", 0.196, 0.9792, 0.6231], ["Fe", "2a", 0, 0.0448, 0.3853], ["Fe", "2a", 0, 0.385, 0.546], ["Fe", "4b", 0.117, 0.523, 0.8508], ["S", "2a", 0, 0.0892, 0.6383], ["S", "2a", 0, 0.3389, 0.2976], ["S", "2a", 0, 0.5817, 0.9752], ["S", "4b", 0.1174, 0.9345, 0.2904], ["S", "4b", 0.1184, 0.5402, 0.5957], ["S", "4b", 0.1726, 0.2555, 0.9292], ["S", "4b", 0.2023, 0.7473, 0.9232]], "relaxed_in": "r²SCAN+rVV10", "starting_structure": "a measured one from the Crystallography Open Database"}, "ground_state": {"method": "r²SCAN+rVV10", "program": "our DFT code", "energy_above_hull_meV_per_atom": 0, "magnetic_order": "antiferromagnetic"}, "notes_on_the_results": {"notes": ["The remaining notes are on the crystal's structure and ground state.", "A non-collinear magnetic order, of which none was calculated, is likely to be lower.", "In its magnetic order, a distortion shifts atoms by up to 0.03 Å, which is averaged out in the structure that is given."]}, "run_times": {"this_property": ["Our DFT code, r²SCAN+rVV10 single point with Bader charges (80 atoms, 24 k-points, spin-polarised): 9.7 min on 16 vCPUs (AMD EPYC)."]}}